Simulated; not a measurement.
{"formula": "Sr2NiPd3Ge4", "space_group": "P-4m2", "property": "electric field gradients and quadrupole couplings", "method": {"name": "r²SCAN", "program": "our DFT code", "known_error": "In our tests on 74 crystals, 83 quadrupole couplings of various elements lay typically 10% from the measured ones, and within 25% four times in five, though small ones can be far off."}, "notes": ["The gradients are for atoms at rest. Vzz is the tensor's principal value of largest size. A coupling is the size of eQVzz/h, for the isotope's tabulated quadrupole moment Q (Stone, IAEA, INDC(NDS)-0833, 2021). A site's number counts its element's sites in the structure's order."], "caution": "Some of these results are doubtful; see the notes after them.", "values": {"sites": {"Sr": {"Vzz_1e21_V_per_m2": 1.21, "asymmetry": 0.15, "isotope": "87Sr", "quadrupole_coupling_size_MHz": 8.91, "highest_NQR_line_MHz": 1.48}, "Ni": {"Vzz_1e21_V_per_m2": null}, "Pd1": {"Vzz_1e21_V_per_m2": 6.18, "asymmetry": 0.0, "isotope": "105Pd", "quadrupole_coupling_size_MHz": 98.7, "highest_NQR_line_MHz": 29.6}, "Pd2": {"Vzz_1e21_V_per_m2": -1.98, "asymmetry": 0.01, "isotope": "105Pd", "quadrupole_coupling_size_MHz": 31.6, "highest_NQR_line_MHz": 9.48}, "Ge1": {"Vzz_1e21_V_per_m2": -10.7, "asymmetry": 0.0, "Vzz_axis": "along c", "isotope": "73Ge", "quadrupole_coupling_size_MHz": 50.8, "highest_NQR_line_MHz": 8.46}, "Ge2": {"Vzz_1e21_V_per_m2": -10.7, "asymmetry": 0.0, "Vzz_axis": "along c", "isotope": "73Ge", "quadrupole_coupling_size_MHz": 50.9, "highest_NQR_line_MHz": 8.48}, "Ge3": {"Vzz_1e21_V_per_m2": -1.43, "asymmetry": 0.23, "Vzz_axis": "at right angles to c", "isotope": "73Ge", "quadrupole_coupling_size_MHz": 6.77, "highest_NQR_line_MHz": 1.12}}}, "structure": {"cell": {"a": 4.342, "c": 10.236}, "sites": [["Sr", "2g", 0, 0.5, 0.2489], ["Ni", "1a", 0, 0, 0], ["Pd", "1b", 0.5, 0.5, 0], ["Pd", "2g", 0, 0.5, 0.6313], ["Ge", "1c", 0.5, 0.5, 0.5], ["Ge", "1d", 0, 0, 0.5], ["Ge", "2g", 0, 0.5, 0.8847]], "relaxed_in": "r²SCAN", "starting_structure": "a calculated one from the Alexandria database"}, "ground_state": {"method": "r²SCAN", "program": "our DFT code", "energy_above_hull_meV_per_atom": 44, "magnetic_order": "none"}, "notes_on_the_results": {"notes": ["In 10²¹ V/m², Vzz comes out as −0.27 (asymmetry 0.00) at Ni. That isn't given as a value, since it changes much with the k-points.", "At Ge3, a coarser mesh of k-points changes the gradient by 5%.", "By Löwdin's projections, Ge1's p orbital along the axis of Vzz holds 1.08 electrons, and the two across it 0.84 each on average; Ge2's p orbital along the axis of Vzz holds 1.08 electrons, and the two across it 0.83 each on average; Ge3's p orbital along the axis of Vzz holds 1.03 electrons, and the two across it 0.99 each on average. These counts move charge from anions to cations, so they compare only between sites with like neighbours, and to about 0.03 electron. In our tests such counts followed large changes of a gradient, but not always those of about 10%.", "The gradient at Pd1 and Pd2 is what is left of large parts that cancel. In our repeats of gradients over 0.3 × 10²¹ V/m² that passed our other checks, our DFT code's and VASP's sizes differed by over a quarter at 3 of 36 sites of Pd and 12 of 55 of Pt.", "At Sr, Pd1 and Pd2, a coarser mesh of k-points may change the gradient by up to a quarter, or by 0.04 × 10²¹ V/m² where it is small."]}, "run_times": {"this_property": ["Our DFT code, r²SCAN single point with electric field gradients (10 atoms, 2,048 k-points): 34 s on 16 vCPUs (AMD EPYC).", "Our DFT code, r²SCAN single point with electric field gradients (10 atoms, 968 k-points): 66 s on 4 vCPUs (AMD EPYC).", "Our DFT code, r²SCAN single point (10 atoms, 486 k-points): 61 s on 4 vCPUs (AMD EPYC).", "Together these used 18 vCPU-minutes."]}}